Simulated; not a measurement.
{"material": "Sb(0001) on KTaO₃(110) (cubic perovskite structure)", "family": "metal films on oxides and halides", "design": {"metal": "Sb(0001)", "substrate": "KTaO3(110)"}, "interface": "Sb(0001) on KTaO₃(110) (cubic perovskite structure)", "metal_structure": "α-arsenic", "model": "A clean film on a clean face, at 0 K. It is strained to a common cell with at least six of its atoms to a layer, and never to a smaller one or a multiple of that, even where the two lattices match, so it usually meets the face at many different sites. The work of adhesion is the work to part them, or twice the metal's surface energy if that is less. The contact angle follows from it by the Young–Dupré equation.", "method": "r²SCAN+rVV10 with PAW at 450 eV, in the DFT code. The learned potential PET-MAD searched for the face's reconstruction and the film's placing, and DFT relaxed the lowest that it found, with the ceramic's lower half held and the film's outer layers rigid. There is no dipole correction. Each material's crystal and surface energy, and an insulator's band edges, were calculated once beforehand, and aren't among this design's timed runs.", "check_against_measurements": {"summary": "The work of adhesion was compared with published wetting, mostly read at second hand (Harding 1970, Ogino 1973, Li 1992, Gladkikh 2015, and others). Nearly all is of liquid drops, whose works were divided by 0.78, the median ratio of the liquids' measured tensions to the calculated surface energies. On 46 pairs, changes were 0.73 J/m² off, against 0.84 for predicting none, but changes of substrate alone were no better than predicting none, and Fe, Co and Ni on silica came out about 1 J/m² too low. So the least change is supported only for a change of metal. A single contact angle, fitted to all pairs, does better, at 0.60. Pairs that reacted in the laboratory were left out, though some are allowed here, such as Ti on MgO. The angle was not scored, and the height and the barrier are unchecked. Three pairs that were found later, on Y₂O₃ and BaTiO₃, were missed by 0.4 to 0.6 J/m², and leave those figures nearly as they are. Only 16 of the listed crystals were compared, so the rest are unchecked, as are films of Sb, Bi and compounds.", "properties": {"work of adhesion": {"bar": "missed, with an error in a change of 0.73 J/m² where at most 0.45 was allowed, and 73% of signs right where 80% were needed", "least_change_taken_as_resolved": "0.8 J/m²"}}, "failed": {"a work of adhesion's change between two substrates": "an error in a change of 0.68 J/m², against a bar of 0.45 and 0.60 for predicting no change"}}, "warnings": ["This face is polar, so half of its outermost plane was moved to the slab's other side. A real one may be compensated otherwise.", "A barrier below about 1 eV may be no barrier at all, since r²SCAN's Fermi level stops near its own conduction edge, which lies up to 0.8 eV below HSE06's.", "There is no Hubbard U, and no spin unless the metal is a magnet, so electrons that pass to the oxide's cations are poorly described."], "work_of_adhesion_J_per_m2": 0.3, "work_to_part_J_per_m2": 0.3, "work_to_part_before_sides_relax_J_per_m2": 0.31, "work_to_part_by_PET_MAD_J_per_m2": 0.18, "given_back_as_sides_relax_J_per_m2": {"film": 0.0, "ceramic": 0.01}, "contact_angle_degrees": 90, "metal_surface_energy_J_per_m2": 0.3, "ceramic_surface_energy_mean_of_both_faces_J_per_m2": 1.57, "first_layer_above_highest_ceramic_atom_angstrom": 2.49, "first_layer_to_nearest_ceramic_atom": {"Sb–O": {"least_angstrom": 3.22, "mean_angstrom": 3.57, "film_atoms": 8, "film_atoms_near_the_least": 5, "near_means_within_angstrom": 0.35}, "Sb–K": {"least_angstrom": 3.58, "mean_angstrom": 3.78, "film_atoms": 8, "film_atoms_near_the_least": 6, "near_means_within_angstrom": 0.35}, "Sb–Ta": {"least_angstrom": 4.37, "mean_angstrom": 4.67, "film_atoms": 8, "film_atoms_near_the_least": 5, "near_means_within_angstrom": 0.35}}, "in_the_top_angstrom_of_a_cell_of_the_bare_face": "1 O and 1 K", "area_angstrom2": 134.5, "film_principal_strains": [0.0622, -0.0243], "angle_as_laid_between_film_shortest_in_plane_bond_and_face_shortest_repeat_degrees": 27.9, "k_mesh": [3, 2, 1], "ceramic_HSE06_gap_on_its_mesh_eV": 3.6, "barrier_definition": "The bulk's HSE06 conduction edge, lined up on the electrostatic potential at the slab's middle atoms, less the slab's r²SCAN+rVV10 Fermi level. The range is the span of those atoms' line-ups. That span is between single sites of a thin, relaxed slab, and isn't the mean's error. In 173 test designs the innermost atoms alone moved the mean by at most about 0.25 eV.", "bulk_HSE06_and_r2SCAN_edges_seconds_on_16_CPUs": 7, "crystals": ["KTaO₃ is indexed in Pm-3m, with a = 3.981 Å, as DFT relaxed it. It started from the Crystallography Open Database's entry 2102087, which PET-MAD relaxed first.", "Sb is indexed in R-3m, with a = 4.328 Å, c = 11.344 Å, as DFT relaxed it. It started from the Crystallography Open Database's entry 9009655, which PET-MAD relaxed first."], "structure_relaxed_by_PET_MAD": {"cell_angstrom": [[0.0, 7.962, 0.0], [-16.89, 0.0, 0.0], [0.0, 0.0, 30.919]], "elements": ["O", "O", "O", "O", "O", "O", "K", "K", "K", "K", "K", "K", "Ta", "Ta", "Ta", "Ta", "Ta", "Ta", "O", "O", "O", "O", "O", "O", "O", "O", "O", "O", "O", "O", "O", "O", "O", "O", "O", "O", "K", "K", "K", "K", "K", "K", "Ta", "Ta", "Ta", "Ta", "Ta", "Ta", "O", "O", "O", "O", "O", "O", "O", "O", "O", "O", "O", "O", "O", "O", "O", "O", "O", "O", "K", "K", "K", "K", "K", "K", "Ta", "Ta", "Ta", "Ta", "Ta", "Ta", "O", "O", "O", "O", "O", "O", "O", "O", "O", "O", "O", "O", "Sb", "Sb", "Sb", "Sb", "Sb", "Sb", "Sb", "Sb", "Sb", "Sb", "Sb", "Sb", "Sb", "Sb", "Sb", "Sb", "Sb", "Sb", "Sb", "Sb", "Sb", "Sb", "Sb", "Sb", "Sb", "Sb", "Sb", "Sb", "Sb", "Sb", "Sb", "Sb", "Sb", "Sb", "Sb", "Sb", "Sb", "Sb", "Sb", "Sb", "Sb", "Sb", "Sb", "Sb", "Sb", "Sb", "Sb", "Sb"], "positions_angstrom": [[-1.664, 1.991, 5.5], [-7.294, 1.991, 5.5], [-12.924, 1.991, 5.5], [-1.664, 5.972, 5.5], [-7.294, 5.972, 5.5], [-12.924, 5.972, 5.5], [-0.127, 0.0, 6.348], [-5.757, 0.0, 6.348], [-11.387, 0.0, 6.348], [-0.127, 3.981, 6.348], [-5.757, 3.981, 6.348], [-11.387, 3.981, 6.348], [-2.76, 1.99, 6.911], [-8.39, 1.99, 6.911], [-14.02, 1.99, 6.911], [-2.76, 5.971, 6.911], [-8.39, 5.971, 6.911], [-14.02, 5.971, 6.911], [-3.111, 0.0, 6.815], [-8.741, 0.0, 6.815], [-14.371, 0.0, 6.815], [-3.111, 3.981, 6.815], [-8.741, 3.981, 6.815], [-14.371, 3.981, 6.815], [-1.571, 1.991, 8.311], [-7.201, 1.991, 8.311], [-12.831, 1.991, 8.311], [-1.571, 5.972, 8.311], [-7.201, 5.972, 8.311], [-12.831, 5.972, 8.311], [-4.484, 1.991, 8.116], [-10.114, 1.991, 8.116], [-15.744, 1.991, 8.116], [-4.484, 5.972, 8.116], [-10.114, 5.972, 8.116], [-15.744, 5.972, 8.116], [-2.815, 0.0, 9.638], [-8.445, 0.0, 9.638], [-14.075, 0.0, 9.638], [-2.815, 3.981, 9.638], [-8.445, 3.981, 9.638], [-14.075, 3.981, 9.638], [0.0, 1.99, 9.638], [-5.63, 1.99, 9.638], [-11.26, 1.99, 9.638], [0.0, 5.972, 9.638], [-5.63, 5.972, 9.638], [-11.26, 5.972, 9.638], [0.0, 0.0, 9.638], [-5.63, 0.0, 9.638], [-11.26, 0.0, 9.638], [0.0, 3.981, 9.638], [-5.63, 3.981, 9.638], [-11.26, 3.981, 9.638], [-4.468, 1.982, 11.16], [-10.101, 1.996, 11.159], [-15.73, 1.998, 11.158], [-4.468, 5.982, 11.156], [-10.101, 5.968, 11.162], [-15.73, 5.967, 11.161], [-1.557, 1.987, 11.019], [-7.191, 1.992, 11.009], [-12.82, 1.993, 11.006], [-1.564, 5.972, 11.002], [-7.185, 5.969, 11.024], [-12.819, 5.968, 11.01], [-0.122, 0.008, 12.933], [-5.767, -0.002, 12.767], [-11.392, 0.004, 12.821], [-0.129, 3.98, 12.777], [-5.761, 3.992, 12.922], [-11.396, 3.984, 12.811], [-2.78, 1.993, 12.394], [-8.407, 1.988, 12.391], [-14.037, 1.987, 12.387], [-2.772, 5.965, 12.389], [-8.415, 5.973, 12.394], [-14.038, 5.973, 12.389], [-3.092, 0.001, 12.499], [-8.733, 0.004, 12.457], [-14.37, 0.003, 12.456], [-3.109, 3.984, 12.451], [-8.736, 3.982, 12.489], [-14.349, 3.984, 12.484], [-1.716, 2.025, 13.849], [-7.328, 1.985, 13.832], [-12.957, 1.968, 13.826], [-1.679, 5.943, 13.818], [-7.367, 5.987, 13.86], [-12.966, 6.006, 13.837], [-18.731, 7.988, 16.296], [-16.616, 11.962, 16.368], [-22.932, 7.981, 16.353], [-20.828, 11.969, 16.331], [-27.144, 7.983, 16.317], [-25.055, 11.969, 16.254], [-31.404, 7.98, 16.27], [-29.272, 11.962, 16.31], [-18.726, 13.347, 17.778], [-16.608, 9.334, 17.788], [-22.957, 13.314, 17.775], [-20.821, 9.365, 17.798], [-27.151, 13.336, 17.777], [-25.054, 9.372, 17.758], [-31.378, 13.347, 17.768], [-29.28, 9.334, 17.74], [-18.724, 10.835, 20.128], [-16.613, 6.854, 20.128], [-22.946, 10.835, 20.128], [-20.835, 6.854, 20.128], [-27.169, 10.835, 20.128], [-25.058, 6.854, 20.128], [-31.391, 10.835, 20.128], [-29.28, 6.854, 20.128], [-18.724, 8.181, 21.638], [-16.613, 12.162, 21.638], [-22.946, 8.181, 21.638], [-20.835, 12.162, 21.638], [-27.169, 8.181, 21.638], [-25.058, 12.162, 21.638], [-31.391, 8.181, 21.638], [-29.28, 12.162, 21.638], [-18.724, 13.489, 23.909], [-16.613, 9.508, 23.909], [-22.946, 13.489, 23.909], [-20.835, 9.508, 23.909], [-27.169, 13.489, 23.909], [-25.058, 9.508, 23.909], [-31.391, 13.489, 23.909], [-29.28, 9.508, 23.909], [-18.724, 10.835, 25.419], [-16.613, 6.854, 25.419], [-22.946, 10.835, 25.419], [-20.835, 6.854, 25.419], [-27.169, 10.835, 25.419], [-25.058, 6.854, 25.419], [-31.391, 10.835, 25.419], [-29.28, 6.854, 25.419]]}, "structure_relaxed_by_DFT": {"cell_angstrom": [[0.0, 7.962, 0.0], [-16.89, 0.0, 0.0], [0.0, 0.0, 30.919]], "elements": ["O", "O", "O", "O", "O", "O", "K", "K", "K", "K", "K", "K", "Ta", "Ta", "Ta", "Ta", "Ta", "Ta", "O", "O", "O", "O", "O", "O", "O", "O", "O", "O", "O", "O", "O", "O", "O", "O", "O", "O", "K", "K", "K", "K", "K", "K", "Ta", "Ta", "Ta", "Ta", "Ta", "Ta", "O", "O", "O", "O", "O", "O", "O", "O", "O", "O", "O", "O", "O", "O", "O", "O", "O", "O", "K", "K", "K", "K", "K", "K", "Ta", "Ta", "Ta", "Ta", "Ta", "Ta", "O", "O", "O", "O", "O", "O", "O", "O", "O", "O", "O", "O", "Sb", "Sb", "Sb", "Sb", "Sb", "Sb", "Sb", "Sb", "Sb", "Sb", "Sb", "Sb", "Sb", "Sb", "Sb", "Sb", "Sb", "Sb", "Sb", "Sb", "Sb", "Sb", "Sb", "Sb", "Sb", "Sb", "Sb", "Sb", "Sb", "Sb", "Sb", "Sb", "Sb", "Sb", "Sb", "Sb", "Sb", "Sb", "Sb", "Sb", "Sb", "Sb", "Sb", "Sb", "Sb", "Sb", "Sb", "Sb"], "positions_angstrom": [[-1.664, 1.991, 5.5], [-7.294, 1.991, 5.5], [-12.924, 1.991, 5.5], [-1.664, 5.972, 5.5], [-7.294, 5.972, 5.5], [-12.924, 5.972, 5.5], [-0.127, 0.0, 6.348], [-5.757, 0.0, 6.348], [-11.387, 0.0, 6.348], [-0.127, 3.981, 6.348], [-5.757, 3.981, 6.348], [-11.387, 3.981, 6.348], [-2.76, 1.99, 6.911], [-8.39, 1.99, 6.911], [-14.02, 1.99, 6.911], [-2.76, 5.971, 6.911], [-8.39, 5.971, 6.911], [-14.02, 5.971, 6.911], [-3.111, 0.0, 6.815], [-8.741, 0.0, 6.815], [-14.371, 0.0, 6.815], [-3.111, 3.981, 6.815], [-8.741, 3.981, 6.815], [-14.371, 3.981, 6.815], [-1.571, 1.991, 8.311], [-7.201, 1.991, 8.311], [-12.831, 1.991, 8.311], [-1.571, 5.972, 8.311], [-7.201, 5.972, 8.311], [-12.831, 5.972, 8.311], [-4.484, 1.991, 8.116], [-10.114, 1.991, 8.116], [-15.744, 1.991, 8.116], [-4.484, 5.972, 8.116], [-10.114, 5.972, 8.116], [-15.744, 5.972, 8.116], [-2.815, 0.0, 9.638], [-8.445, 0.0, 9.638], [-14.075, 0.0, 9.638], [-2.815, 3.981, 9.638], [-8.445, 3.981, 9.638], [-14.075, 3.981, 9.638], [0.0, 1.99, 9.638], [-5.63, 1.99, 9.638], [-11.26, 1.99, 9.638], [0.0, 5.972, 9.638], [-5.63, 5.972, 9.638], [-11.26, 5.972, 9.638], [0.0, 0.0, 9.638], [-5.63, 0.0, 9.638], [-11.26, 0.0, 9.638], [0.0, 3.981, 9.638], [-5.63, 3.981, 9.638], [-11.26, 3.981, 9.638], [-4.471, 1.982, 11.154], [-10.099, 1.996, 11.148], [-15.73, 1.997, 11.15], [-4.468, 5.982, 11.146], [-10.101, 5.969, 11.153], [-15.731, 5.967, 11.152], [-1.56, 1.988, 10.987], [-7.196, 1.991, 10.972], [-12.823, 1.994, 10.976], [-1.568, 5.975, 10.968], [-7.189, 5.972, 10.986], [-12.822, 5.968, 10.981], [-0.109, 0.012, 12.957], [-5.746, -0.005, 12.75], [-11.379, 0.003, 12.825], [-0.118, 3.976, 12.752], [-5.744, 3.994, 12.944], [-11.375, 3.983, 12.821], [-2.762, 1.996, 12.379], [-8.383, 1.989, 12.377], [-14.018, 1.989, 12.375], [-2.751, 5.968, 12.376], [-8.392, 5.976, 12.377], [-14.02, 5.975, 12.378], [-3.087, -0.0, 12.486], [-8.726, 0.004, 12.438], [-14.364, 0.002, 12.433], [-3.105, 3.984, 12.424], [-8.726, 3.981, 12.466], [-14.347, 3.983, 12.467], [-1.681, 2.035, 13.807], [-7.27, 1.982, 13.78], [-12.92, 1.967, 13.787], [-1.634, 5.935, 13.772], [-7.313, 5.99, 13.806], [-12.927, 6.002, 13.796], [-18.739, 7.957, 16.293], [-16.585, 11.926, 16.32], [-22.917, 7.95, 16.32], [-20.837, 11.934, 16.286], [-27.15, 7.948, 16.311], [-25.09, 11.934, 16.27], [-31.419, 7.951, 16.261], [-29.264, 11.937, 16.309], [-18.721, 13.286, 17.742], [-16.615, 9.29, 17.788], [-22.958, 13.269, 17.756], [-20.827, 9.309, 17.803], [-27.163, 13.28, 17.813], [-25.046, 9.314, 17.755], [-31.379, 13.296, 17.772], [-29.291, 9.294, 17.736], [-18.722, 10.846, 20.065], [-16.611, 6.865, 20.065], [-22.944, 10.846, 20.065], [-20.833, 6.865, 20.065], [-27.167, 10.846, 20.065], [-25.056, 6.865, 20.065], [-31.389, 10.846, 20.065], [-29.278, 6.865, 20.065], [-18.722, 8.192, 21.575], [-16.611, 12.173, 21.575], [-22.944, 8.192, 21.575], [-20.833, 12.173, 21.575], [-27.167, 8.192, 21.575], [-25.056, 12.173, 21.575], [-31.389, 8.192, 21.575], [-29.278, 12.173, 21.575], [-18.722, 13.5, 23.846], [-16.611, 9.519, 23.846], [-22.944, 13.5, 23.846], [-20.833, 9.519, 23.846], [-27.167, 13.5, 23.846], [-25.056, 9.519, 23.846], [-31.389, 13.5, 23.846], [-29.278, 9.519, 23.846], [-18.722, 10.846, 25.357], [-16.611, 6.865, 25.357], [-22.944, 10.846, 25.357], [-20.833, 6.865, 25.357], [-27.167, 10.846, 25.357], [-25.056, 6.865, 25.357], [-31.389, 10.846, 25.357], [-29.278, 6.865, 25.357]]}, "run_times": ["search of a film's placings with PET-MAD (138 atoms): 135 s on 16 vCPUs (AMD EPYC).", "r²SCAN+rVV10 relaxation of a slab, 5 runs (48 to 138 atoms): 33 to 398 s each on 16 vCPUs (AMD EPYC, Intel Xeon).", "r²SCAN+rVV10 levels of a slab (138 atoms): 144 s on 16 vCPUs (AMD EPYC)."]}